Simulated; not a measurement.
{"formula": "Pt7Au", "space_group": "Fm-3m", "property": "relaxed structure and formation energy", "method": {"name": "r²SCAN", "program": "our DFT code", "known_error": "On alloys and other crystals with few anions or none in our tests, it missed measured formation enthalpies by 0.05 eV per atom and volumes by 1.5% on average. Its competing phases and elements may have used any of our builds. Put on one zero, their energies agreed within 0.13 meV per atom in nine of ten, but about one magnetic run in fifty ended in another state."}, "notes": ["A learned potential took the relaxation's first steps, and DFT finished it. No distortion of lower symmetry was looked for, except any that an order of spins or orbitals brings, so the crystal may be unstable against one.", "The values with spin–orbit coupling rest on a further run, with no atom moved. All the others leave it out. In our tests on six compounds, our DFT code and VASP differed by 0.01 eV per atom on average in the coupling's effect on the formation energy.", "The hull is built from a list of measured and predicted phases of these elements, in the same method. Most of those were relaxed by a learned potential and then loosely by DFT, which in a few left the potential's cell as it was.", "In our tests the cohesive energies of 22 transition metals missed by 0.4 eV per atom on average, and a compound carries its elements' errors in proportion.", "The states at the Fermi level are averaged over about 0.1 eV.", "A label such as Pt1 counts that element's sites, in the structure's order.", "The formation energy is relative to fcc Pt and fcc Au.", "Our list of phases has no other structure of this formula, so none was compared."], "caution": "Some of these results are doubtful; see the notes after them.", "structure": {"cell": {"a": 7.92}, "sites": [["Pt", "4a", 0, 0, 0], ["Pt", "24d", 0, 0.25, 0.25], ["Au", "4b", 0.5, 0.5, 0.5]], "relaxed_in": "r²SCAN", "before_relaxation": {"source": "a calculated one from the Alexandria database", "space_group": "Fm-3m", "cell": {"a": 7.992}, "sites": [["Pt", "4a", 0, 0, 0], ["Pt", "24d", 0, 0.25, 0.25], ["Au", "4b", 0.5, 0.5, 0.5]]}}, "values": {"formation_energy_eV_per_atom": 0.032, "energy_above_hull_meV_per_atom": 32, "cohesive_energy_eV_per_atom": 5.37, "band_gap_eV": 0.0, "states_at_fermi_level_per_eV_per_atom": 1.45, "unenhanced_sommerfeld_coefficient_mJ_per_K2_per_mol_of_atoms": 3.41, "density_g_per_cm3": 20.89, "volume_Å3_per_atom": 15.53, "magnetic_order": "none", "formation_energy_with_spin_orbit_eV_per_atom": 0.01, "band_gap_with_spin_orbit_eV": 0.0, "states_at_fermi_level_with_spin_orbit_per_eV_per_atom": 1.19, "dimensions_of_bonding": 3, "is_polar": false, "nearest_neighbours_Å": {"Pt–Au": 2.8, "Pt–Pt": 2.8}, "neighbours": {"Pt1": "12 Pt at 2.80 Å [cuboctahedron]", "Pt2": "10 Pt at 2.80 Å and 2 Au at 2.80 Å [cuboctahedron]", "Au": "12 Pt at 2.80 Å [cuboctahedron]"}, "lowest_mixture_of_other_formulas": [{"formula": "Pt", "share_of_atoms": 0.875}, {"formula": "Au", "share_of_atoms": 0.125}], "energy_above_that_mixture_meV_per_atom": 32}, "notes_on_the_results": {"notes": ["The relaxed crystal is itself among the listed phases, one built by analogy with a form of Pt₇Cu.", "No lower state came from starting with parallel or opposed spins.", "Spin–orbit coupling's change in the states at the Fermi level is so large that it may come from a sharp peak in the density of states, and is then unreliable."]}, "run_times": {"relaxation_and_ground_state": ["The learned potential PET-MAD, first guess at the structure, which DFT may not use (8 atoms): 16 s on 4 vCPUs (Intel Xeon).", "Our DFT code, r²SCAN single point, 12 runs: from 5 s (8 atoms, 432 k-points, light settings) to 39 s (16 atoms, 216 k-points, spin-polarised, light settings) on 4 vCPUs, summing to 2.5 min.", "Our DFT code, r²SCAN relaxation (8 atoms, 7×7×7 k-mesh, 4 steps): 7 s on 4 vCPUs (Intel Xeon 6975P-C).", "Our DFT code, r²SCAN single point with band energies (8 atoms, 7×7×7 k-mesh, bands at 72 k-points): 21 s on 4 vCPUs (Intel Xeon).", "Our DFT code, r²SCAN single point with density of states (8 atoms, 5×5×5 k-mesh, 10×10×10 k-mesh for the density of states): 7 s on 4 vCPUs (AMD EPYC 9R45).", "Our DFT code, r²SCAN+SOC single point with density of states (8 atoms, 5×5×5 k-mesh, 10×10×10 k-mesh for the density of states): 24 s on 4 vCPUs (Intel Xeon Platinum 8488C).", "Together these used 15 vCPU-minutes."]}}